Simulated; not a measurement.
{"what": "the O 1s XPS line, atom by atom", "series": ["the O 1s line in this stack, by the atom's bonds and depth, with typical atoms of the commonest and the most unlike bondings", "the core lines of amorphous Al₂O₃ between electrodes, by the electrode", "the O 1s line of O in each bonding at an interface, from that of the amorphous Al₂O₃ there, by the stack"], "stack": "amorphous Al₂O₃ between TiN(001) electrodes with 5.2 more O per nm²", "model": "The clean cell has 312 atoms and an area of 116 Å², with sides of 10.8 and 10.8 Å. It repeats the electrode and the oxide with no vacuum, so it's a shorted capacitor with two interfaces, whose outer planes of metal are 18.9 Å apart. The electrode is 5 atomic planes of rock-salt TiN(001). It has r²SCAN's lattice. The oxide has 6 O atoms beyond its formula for each interface. So thin a glass lies partly in layers along the electrodes. The learned potential PET-MAD melted the oxide and cooled it over 19 ps to its bulk's density, with springs that kept the electrode whole and the layers from mixing. r²SCAN took the lowest of 3 such stacks, tried 14 local disturbances on it (none of the last round lowered it by over 0.06 eV), and relaxed its atoms and period. It is one model, and a real interface has many structures. A barrier comes from a straight line through the oxide's inner potentials, extended towards the metal, though in a glass they can bend. ", "method": "XPS binding energies by ΔSCF in VASP 6.6.1, with plane waves to 420 eV and PAW potentials, in the meta-GGA r²SCAN, the meta-GGA LAK and the GGA PBEsol, each self-consistent. A binding energy is the total energy with one core electron taken from one atom, less the ground state's, with the atoms held. The valence electrons relax about the hole. The hole is spherical and has no spin, and the other core electrons are frozen, so there are no multiplets, spin–orbit splittings, satellites or widths. The structures were relaxed beforehand in our DFT code's r²SCAN. The runs have the one k-point (¼, ¼, 0), 0.2 eV of Gaussian smearing and no spin. The electron goes to the Fermi level, so the cell stays neutral. The hole's periodic images are removed by this study's own model of a Gaussian charge between grounded plates, with the oxide's calculated optical permittivity. The metal's electrons screen the hole, partly on its own atom, whose gain is counted in the bands within about 1 eV of the Fermi level. Holes are made only in the metal and within about 5.5 Å of it, since in so small a cell a further one and its images can pull the oxide's conduction band down to the Fermi level. The PAW files are Al_GW, N, O and Ti_sv. Where mixing didn't settle, a run went on by direct minimisation, and any error from FEXCP is that first try's.", "known_errors": "Against measurements, this study's HSE06 values (r²SCAN's at metals) were off on average by 0.32 eV (28.4%) in 55 shifts of atoms at interfaces or defects (with the right sign in 50 of the 51 of 0.3 eV or more), 0.33 eV (12.1%) in 16 shifts between layers (with the right sign in 16 of the 16 of 0.3 eV or more) and 0.42 eV (42% of a typical shift of 1 eV) in 38 lines counted from another element's or from a metal's Fermi level. Our marks are 25% with nine right signs in ten for each of the first two groups, and 0.5 eV for the third. By those, the first misses. Without GeO₂'s values, whose miss led us to change Ge's PAW file, the first group was 0.29 eV (26.6%) off, and the first misses. 49 more measured values have no calculated one. A measured peak's assignment to a bonding is itself often inferred, and some were measured on another shell, as Ga's and Ge's 3d. Of the shifts in the first two groups, O's 12 were 0.50 eV (32.1%) off. As a test of the frozen core, HSE06's shifts between gas molecules were set against all-electron ΔSCF in PySCF: O 1s was, on average over 15 shifts, 0.02 eV (1%) off. The oxide's binding energies include this model's interface dipole, and are probably too high: against 18 measurements, such stacks' barriers for electrons in our DFT code's HSE06 were 0.8 eV off on average (25%) with oxidised interfaces and 1.3 eV (42%) with stoichiometric ones, mostly too low. In r²SCAN, in two stacks on Ru, a 4 × 4 mesh of k-points lowered the metal's line by 0.12 to 0.13 eV, which can be most of a metal atom's shift, and six of the oxide's by up to 0.06 eV (6% of a shift of 1 eV). In four stacks, twice the area moved eight of the oxide's lines by −0.07 to +0.12 eV. It raised most those whose hole draws part of an electron into the oxide, as happens where the barrier is low. ", "conventions": "A shift is positive where the binding energy is higher, and counts from a layer's mean line in the clean stack: O 1s from that of the amorphous Al₂O₃. A mean line is that of the layer's regular inner atoms, with their mean initial state and the mean screening of up to three of them. In the oxide they are those 3 to 5.5 Å from the metal, which screens them more than it would a thick film, and so unevenly that this zero is uncertain by a few tenths of an eV. A shift's initial-state part is that of the core's Kohn–Sham level in the ground state, and its final-state part is the rest, which comes from how the hole is screened. Each binding energy is calculated as a difference from the same line in a gas, and put on an absolute scale by the measured O 1s at 539.9 eV in H₂O (as given in Huang, J. Chem. Theory Comput., 20, 7990, 2024). A shift uses no measured value. Bader charges are our DFT code's, in r²SCAN, without the hole. Atoms keep their numbers in the clean stack. A depth counts from the plane that divides two layers, which an interface's own atoms can lie on either side of.", "mean_lines": [{"line": "O 1s", "layer": "amorphous Al₂O₃", "inner_atoms": 29, "of_which_a_hole_counts_in_the_mean": 3, "shift_eV": "the zero", "O 1s binding energy from the Fermi level, eV": {"r²SCAN": 530.75, "LAK": 530.79, "PBEsol": 530.82}, "standard_deviation_of_their_initial_state_shifts_in_PBEsol_eV": 0.58, "part of the line that is screening by the other layers, in the continuum model, eV": -0.48}], "atoms_with_a_hole": [{"atom": "O228", "place": "1.9 Å into the amorphous Al₂O₃ from the electrode's outer plane at interface 1", "bonds_angstrom": {"Ti126": 1.8, "Al176": 1.879, "Al169": 1.956}, "bond_angles_degrees": [102, 108, 150], "bader_charge": -1.4, "O 1s shift, eV": {"r²SCAN": -0.79, "LAK": -0.83, "PBEsol": -0.75}, "parts_of_PBEsol's_shift_eV": {"initial_state": 0.45, "final_state": -1.2}, "O 1s binding energy from the Fermi level, eV": {"r²SCAN": 529.97, "LAK": 529.96, "PBEsol": 530.08}, "its_gain_of_electrons_with_the_hole_in_r²SCAN": 0.0}, {"atom": "O242", "place": "1.9 Å into the amorphous Al₂O₃ from the electrode's outer plane at interface 1", "bonds_angstrom": {"Ti123": 1.695, "Al139": 1.838}, "bond_angles_degrees": [172], "bader_charge": -1.18, "O 1s shift, eV": {"r²SCAN": -1.41, "LAK": -1.44, "PBEsol": -1.32}, "parts_of_PBEsol's_shift_eV": {"initial_state": 0.13, "final_state": -1.45}, "O 1s binding energy from the Fermi level, eV": {"r²SCAN": 529.34, "LAK": 529.35, "PBEsol": 529.5}, "its_gain_of_electrons_with_the_hole_in_r²SCAN": -0.01}, {"atom": "O147", "place": "3.6 Å into the amorphous Al₂O₃ from the electrode's outer plane at interface 1", "bonds_angstrom": {"Al148": 1.745, "Al176": 1.79, "Al224": 1.875}, "bond_angles_degrees": [116, 117, 127], "bader_charge": -1.7, "O 1s shift, eV": {"r²SCAN": -0.75, "LAK": -0.77, "PBEsol": -0.7}, "parts_of_PBEsol's_shift_eV": {"initial_state": -0.73, "final_state": 0.03}, "O 1s binding energy from the Fermi level, eV": {"r²SCAN": 530.0, "LAK": 530.02, "PBEsol": 530.12}, "its_gain_of_electrons_with_the_hole_in_r²SCAN": 0.0}, {"atom": "O170", "place": "5.5 Å into the amorphous Al₂O₃ from the electrode's outer plane at interface 2", "bonds_angstrom": {"Al293": 1.751, "Al184": 1.759, "Al271": 1.967}, "bond_angles_degrees": [116, 119, 123], "bader_charge": -1.73, "O 1s shift, eV": {"r²SCAN": 0.8, "LAK": 0.8, "PBEsol": 0.75}, "parts_of_PBEsol's_shift_eV": {"initial_state": 0.57, "final_state": 0.18}, "O 1s binding energy from the Fermi level, eV": {"r²SCAN": 531.55, "LAK": 531.59, "PBEsol": 531.57}, "its_gain_of_electrons_with_the_hole_in_r²SCAN": 0.0}, {"atom": "O297", "place": "4.1 Å into the amorphous Al₂O₃ from the electrode's outer plane at interface 2", "bonds_angstrom": {"Al243": 1.725, "Al244": 1.755}, "bond_angles_degrees": [145], "bader_charge": -1.68, "O 1s shift, eV": {"r²SCAN": -1.1, "LAK": -1.11, "PBEsol": -1.04}, "parts_of_PBEsol's_shift_eV": {"initial_state": -0.86, "final_state": -0.18}, "O 1s binding energy from the Fermi level, eV": {"r²SCAN": 529.65, "LAK": 529.68, "PBEsol": 529.78}, "its_gain_of_electrons_with_the_hole_in_r²SCAN": 0.0}, {"atom": "O183", "place": "3.9 Å into the amorphous Al₂O₃ from the electrode's outer plane at interface 2", "bonds_angstrom": {"Al241": 1.792, "Al137": 1.908, "Al234": 1.933, "Al243": 2.162}, "bader_charge": -1.74, "O 1s shift, eV": {"r²SCAN": 1.02, "LAK": 1.01, "PBEsol": 0.98}, "parts_of_PBEsol's_shift_eV": {"initial_state": 1.09, "final_state": -0.11}, "O 1s binding energy from the Fermi level, eV": {"r²SCAN": 531.77, "LAK": 531.8, "PBEsol": 531.8}, "its_gain_of_electrons_with_the_hole_in_r²SCAN": 0.0}, {"atom": "O200", "place": "3.8 Å into the amorphous Al₂O₃ from the electrode's outer plane at interface 2", "bonds_angstrom": {"Al184": 1.758, "Al191": 1.808, "Al234": 2.129}, "bond_angles_degrees": [93, 122, 138], "bader_charge": -1.7, "O 1s shift, eV": {"r²SCAN": -0.21, "LAK": -0.23, "PBEsol": -0.2}, "parts_of_PBEsol's_shift_eV": {"initial_state": 0.01, "final_state": -0.21}, "O 1s binding energy from the Fermi level, eV": {"r²SCAN": 530.54, "LAK": 530.56, "PBEsol": 530.62}, "its_gain_of_electrons_with_the_hole_in_r²SCAN": 0.0}, {"atom": "O292", "place": "2.0 Å into the amorphous Al₂O₃ from the electrode's outer plane at interface 2", "bonds_angstrom": {"Al234": 1.91, "Al137": 1.941, "Al191": 2.004, "Ti13": 2.035}, "bader_charge": -1.6, "O 1s shift, eV": {"r²SCAN": 0.04, "LAK": 0.02, "PBEsol": 0.03}, "parts_of_PBEsol's_shift_eV": {"initial_state": 0.77, "final_state": -0.74}, "O 1s binding energy from the Fermi level, eV": {"r²SCAN": 530.79, "LAK": 530.81, "PBEsol": 530.85}, "its_gain_of_electrons_with_the_hole_in_r²SCAN": 0.0}], "agreement_of_the_functionals_on_those_shifts": {"margin": 0.1, "all methods": {"on_each_atom's_sign": {"agree": 7, "disagree": 0, "too_close_to_tell": 1}, "on_each_pair's_order": {"agree": 27, "disagree": 0, "too_close_to_tell": 1}}, "LAK against r²SCAN": {"on_each_atom's_sign": {"agree": 7, "disagree": 0, "too_close_to_tell": 1}, "on_each_pair's_order": {"agree": 27, "disagree": 0, "too_close_to_tell": 1}, "mean_difference": -0.0187, "mean_absolute_difference_as_percent_of_the_mean_size": 2.5, "mean_absolute_difference_in_changes_between_atoms_as_percent_of_their_mean_size": 1.4}, "PBEsol against r²SCAN": {"on_each_atom's_sign": {"agree": 7, "disagree": 0, "too_close_to_tell": 1}, "on_each_pair's_order": {"agree": 27, "disagree": 0, "too_close_to_tell": 1}, "mean_difference": 0.0187, "mean_absolute_difference_as_percent_of_the_mean_size": 5.7, "mean_absolute_difference_in_changes_between_atoms_as_percent_of_their_mean_size": 5.7}}, "PBEsol's initial-state shifts of all the O atoms, with no hole": [{"layer": "amorphous Al₂O₃", "bonded_to": "two Al", "atoms": 1, "mean_eV": -0.86}, {"layer": "amorphous Al₂O₃", "bonded_to": "three Al", "atoms": 75, "mean_eV": -0.03, "range_eV": [-1.21, 0.98]}, {"layer": "amorphous Al₂O₃", "bonded_to": "four Al", "atoms": 12, "mean_eV": 0.32, "range_eV": [-0.19, 1.09]}, {"layer": "amorphous Al₂O₃", "bonded_to": "three Al and one Ti", "atoms": 2, "mean_eV": 0.64, "range_eV": [0.51, 0.77]}, {"layer": "amorphous Al₂O₃", "bonded_to": "two Al and one Ti", "atoms": 14, "mean_eV": 0.54, "range_eV": [0.38, 0.8]}, {"layer": "amorphous Al₂O₃", "bonded_to": "one Al and one Ti", "atoms": 10, "mean_eV": 0.27, "range_eV": [0.11, 0.45]}], "median minutes for one hole on 32 CPUs, with each functional starting from the last one's orbitals": {"PBEsol": 11.8, "r²SCAN": 8.5, "LAK": 5.3}, "run_times": ["single points of the ground state in VASP, in PBEsol, then r²SCAN, then LAK (312 atoms): 1,322 s on 32 vCPUs (AMD EPYC).", "single points with a core hole in VASP, in PBEsol, then r²SCAN, then LAK, 8 runs (312 atoms): 965 to 2,046 s each on 32 vCPUs (AMD EPYC)."]}